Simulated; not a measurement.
{"formula": "Y8Zr", "space_group": "I4/mmm", "property": "a calculation that gave no result", "of": {"calculation": "the spins' linear response", "settings": {"transition": "Néel", "functional": "r2SCAN"}}, "method": {"name": "the spins' linear response, for the crystal as relaxed in r²SCAN", "program": "dft"}, "notes": ["The remaining notes are on the crystal's structure and ground state.", "r²SCAN can give a metal moments that are too large, or that the real one lacks, and can choose the wrong order."], "structure": {"cell": {"a": 10.607, "c": 5.129}, "sites": [["Y", "8h", 0.3396, 0.3396, 0], ["Y", "8i", 0.3228, 0, 0], ["Zr", "2a", 0, 0, 0]], "relaxed_in": "r²SCAN", "starting_structure": "a calculated one from the Alexandria database"}, "ground_state": {"method": "r²SCAN", "program": "dft", "energy_above_hull_meV_per_atom": 102, "magnetic_order": "antiferromagnetic"}, "notes_on_the_results": {"notes": ["The calculation in r²SCAN gave no ordering temperature. The response couldn't be completed, as happens where a moment dies on the finer mesh or the state is unstable, so there are no values."]}, "run_times": {"this_calculation": ["r²SCAN single point (9 atoms, 48 k-points, spin-polarised, light settings): 19 s on 4 vCPUs (AMD EPYC).", "r²SCAN single point with exchange couplings, stopped by an error (9 atoms, 375 k-points, spin-polarised): 2.2 min on 16 vCPUs (AMD EPYC).", "Together these used 36 vCPU-minutes."]}}